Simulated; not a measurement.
{"formula": "C30H34O2", "space_group": "P-1", "property": "effective masses", "method": {"name": "r²SCAN+rVV10 without spin–orbit coupling or phonons, as the bare bands' conductivity masses, averaged over each edge's carriers at 300 K", "program": "The DFT code and BoltzTraP2 26.3.1"}, "notes": ["A carrier's mass is the harmonic mean over directions.", "The distance to the next band is the least at one k-point, among the states within 0.1 eV of the edge.", "A density-of-states mass gives the effective density of states at 300 K, and can lie under the conductivity mass where a band isn't parabolic.", "Values are capped at 50 mₑ. A heavier mass is only rough, and the interpolation's noise can make it far too light.", "Coordinates of k are in the reciprocal axes of the conventional cell.", "The remaining notes are on the crystal's structure and ground state.", "In a crystal of molecules, the gap in r²SCAN+rVV10 was typically 35 to 45% narrower than by G₀W₀ in our tests."], "caution": "Some of these results are doubtful; see the notes after them.", "values": {"electron_mass_mₑ": 15, "electron_masses_by_direction_mₑ": {"at 18° from [11−1]": 7.4, "at 7° from [1−11]": 22, "at 17° from b": "over 50"}, "electron_density_of_states_mass_mₑ": 12, "effective_density_of_conduction_states_at_300_K_per_cm3": 1e+21, "conduction_bottom_at": "near k = (0.11, 0.2, 0.33)", "distance_to_the_next_conduction_band_eV": 0.18, "hole_mass_mₑ": 18, "hole_masses_by_direction_mₑ": {"at 2° from [10−1]": 6.2, "at 11° from b": "over 50", "at 8° from [1−11]": "over 50"}, "hole_density_of_states_mass_mₑ": 15, "effective_density_of_valence_states_at_300_K_per_cm3": 1.4e+21, "valence_top_at": "zone-boundary point k = (0, 0, 0.5)", "distance_to_the_next_valence_band_eV": 0.16}, "structure": {"cell": {"a": 8.34, "b": 8.383, "c": 8.751, "alpha": 69.19, "beta": 85.93, "gamma": 76.72}, "sites": [["C", "2i", 0.0018, 0.2034, 0.0767], ["C", "2i", 0.0425, 0.8632, 0.4368], ["C", "2i", 0.083, 0.7189, 0.3675], ["C", "2i", 0.0979, 0.1249, 0.4662], ["C", "2i", 0.1382, 0.9889, 0.403], ["C", "2i", 0.1752, 0.23, 0.0476], ["C", "2i", 0.2028, 0.3666, 0.9082], ["C", "2i", 0.2038, 0.2565, 0.4329], ["C", "2i", 0.2914, 0.9744, 0.3027], ["C", "2i", 0.3106, 0.1204, 0.1497], ["C", "2i", 0.3591, 0.3999, 0.8657], ["C", "2i", 0.387, 0.5417, 0.7116], ["C", "2i", 0.3799, 0.9519, 0.7878], ["C", "2i", 0.4704, 0.1527, 0.1084], ["C", "2i", 0.4903, 0.2921, 0.9688], ["H", "2i", 0.0042, 0.9321, 0.8993], ["H", "2i", 0.0172, 0.271, 0.712], ["H", "2i", 0.0538, 0.7635, 0.8187], ["H", "2i", 0.0751, 0.7134, 0.0303], ["H", "2i", 0.097, 0.5916, 0.4653], ["H", "2i", 0.0983, 0.4497, 0.8298], ["H", "2i", 0.1968, 0.7186, 0.2988], ["H", "2i", 0.1552, 0.3758, 0.3299], ["H", "2i", 0.2107, 0.2947, 0.5386], ["H", "2i", 0.2793, 0.6494, 0.6733], ["H", "2i", 0.2792, 0.8842, 0.827], ["H", "2i", 0.3298, 0.2062, 0.4033], ["H", "2i", 0.342, 0.0819, 0.7964], ["H", "2i", 0.3872, 0.6823, 0.0603], ["H", "2i", 0.4023, 0.9713, 0.6587], ["H", "2i", 0.4155, 0.4895, 0.6122], ["H", "2i", 0.4914, 0.5946, 0.724], ["O", "2i", 0.4012, 0.8429, 0.3542]], "relaxed_in": "r²SCAN+rVV10", "starting_structure": "a measured one from the Crystallography Open Database"}, "ground_state": {"method": "r²SCAN+rVV10", "program": "dft", "energy_above_hull_meV_per_atom": 123, "magnetic_order": "none"}, "notes_on_the_results": {"notes": ["Electrons, whose edge lies at a point near k = (0.11, 0.2, 0.33): 7.36 mₑ at 18° from [11−1], 21.7 at 7° from [1−11] and 78 at 17° from b, with a harmonic mean of 15.4. Their density-of-states mass, with all bands and valleys, is 11.7 mₑ. At the edge's own wavevector, the next band lies 0.31 eV higher. Among the states within 0.1 eV of the edge, that vertical distance falls to about 0.18 eV.", "Holes, whose edge lies at the zone-boundary point k = (0, 0, 0.5): 6.16 mₑ at 2° from [10−1], 250 at 11° from b and 770 at 8° from [1−11], with a harmonic mean of 17.9. Their density-of-states mass, with all bands and valleys, is 14.7 mₑ. At the edge's own wavevector, the next band lies 0.26 eV lower. Among the states within 0.1 eV of the edge, that vertical distance falls to about 0.16 eV.", "HSE06 puts the valence top at zone-boundary point k = (0.5, 0, 0), so the holes' masses may differ from these.", "The remaining notes are on the crystal's structure and ground state.", "Its volume ends 8% smaller than in the measured structure from which it began. The calculation leaves out thermal and zero-point expansion."], "on_the_method": {"known_error": "We have no test on crystals of molecules or on bands as narrow as its electrons' and holes', whose masses depend strongly on the functional, and whose real carriers often hop as small polarons."}}, "run_times": {"this_property": ["r²SCAN+rVV10 single point with band energies, 5 runs (66 atoms, 18 k-points): from 6 s (bands at 2 k-points) to 45 s (bands at 320 k-points) on 16 vCPUs (AMD EPYC), summing to 2.3 min.", "BoltzTraP2, band interpolation and Boltzmann transport (66 atoms, 7 bands, 327 irreducible k-points): 3 s on 4 vCPUs (AMD EPYC).", "Together these used 38 vCPU-minutes."]}}